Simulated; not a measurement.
{"material": "amorphous Sc₀.₅Si₀.₅O₁.₀₇N₀.₄₆ on 4H-SiC", "family": "amorphous insulators on GaN and silicon carbide", "design": {"channel": "4H-SiC", "host": "Sc", "guest": "Si", "share": 0.5, "nitrogen": 0.3}, "what": "one periodic stack of amorphous Sc₀.₅Si₀.₅O₁.₀₇N₀.₄₆ and 4H-SiC(0001), with two interfaces", "formula": "Sc22C120H24N24O53Si142", "method": "Quenched from the melt with the learned potential PET-MAD, and partly relaxed in r²SCAN with the channel's inner planes held. The barriers use this stack's line-up, HSE06 edges for the channel, and dielectric-dependent PBE0 edges for the vibrating glass. The channel is two mirrored halves, whose backs are capped with hydrogen and face each other across a gap.", "check_against_measurements": {"summary": "Barriers for holes were compared with 18 photoemission values from three groups, mostly of simple oxides on GaN. A change of insulator within one group's values was 0.63 eV off, against 1.03 eV for predicting no change, but among the metal oxides alone it was hardly better than predicting no change. Barriers for electrons failed the same check (1.6 eV off, no better than no change), and oxynitrides, the interface's own dipole and the other properties are unchecked.", "properties": {"barrier for holes": {"bar": "missed, with an error in a change of 0.63 eV, where 0.5 was allowed and predicting no change gives 1.03", "least_change_taken_as_resolved": "0.65 eV"}}, "failed": {"barrier for electrons": "an error in a change of 1.63 eV, against a bar of 0.50 and 1.60 for predicting no change"}}, "known_limit": "Against 12 measured cases on GaN and SiC, ten of this method's conduction edges were within about 0.8 eV, as often high as low. MgO's was about 3 eV too low, and that of an oxide of Al and Ti 1.5 eV too high. So a change in the barrier for electrons between insulators was no better than predicting none.", "caveats": ["By our own rule, a cell is partly crystallised if its cations' strongest Bragg peak is over half a perfect crystal's. Glassy ones have 0.15 to 0.4 of it, and some lie between.", "The hybrid's gaps of these glasses can miss those of real films by about 2 eV either way. Silica's is 9.9 eV against a measured 8.9 (Afanas'ev and Stesmans, 2000), and MgO's barriers on GaN are 2.3 eV for holes and 0.1 for electrons, against a measured 1.2 and 2.8 (Supardan and colleagues, 2019)."], "against_photoemission": "This very pair wasn't compared. In the check's SiO₂ on 4H-SiC, the insulator's conduction edge over the channel's valence edge is 0.13 eV above one group's measured value, and the barrier for holes is 0.88 eV above one group's measured value. Nitrogen moves the valence edge, and this design may miss by another amount.", "quench_ps": 13.8, "partly_crystallised": false, "strongest_bragg_peak_of_the_cations": 0.179, "barriers_ev": {"electrons": 1.235, "holes": 1.259}, "r2scan_gap_at_one_k_point_ev": 2.793, "largest_force_left_ev_angstrom": 0.123, "structure_from_learned_potential": {"lattice_angstrom": [[9.228, 5.328, 0.0], [-9.228, 5.328, 0.0], [0.0, 0.0, 44.408]], "sites_fractional": [["Si", 0.997, 0.4974, 0.6198], ["Si", 0.167, 0.838, 0.6156], ["Si", 0.002, 0.0038, 0.6146], ["Si", 0.1661, 0.3345, 0.6147], ["Si", 0.3328, 0.6708, 0.6185], ["Si", 0.3322, 0.173, 0.6185], ["Si", 0.5052, 0.5054, 0.6186], ["Si", 0.6642, 0.8355, 0.6164], ["Si", 0.5004, 0.0019, 0.6168], ["Si", 0.6678, 0.3397, 0.6182], ["Si", 0.8375, 0.6745, 0.6201], ["Si", 0.8368, 0.1685, 0.6141], ["C", 0.164, 0.6671, 0.6044], ["C", 0.3346, 0.0044, 0.6034], ["C", 0.1666, 0.1694, 0.6015], ["C", 0.3358, 0.5039, 0.6045], ["C", 0.4983, 0.8348, 0.6024], ["C", 0.5013, 0.3373, 0.6034], ["C", 0.6702, 0.6708, 0.6038], ["C", 0.8329, 0.0001, 0.602], ["C", 0.6681, 0.1706, 0.6037], ["C", 0.8355, 0.5059, 0.6048], ["C", 0.0004, 0.8356, 0.6024], ["C", 0.0008, 0.3373, 0.6016], ["Si", 0.1658, 0.6663, 0.561], ["Si", 0.3336, 0.0009, 0.5606], ["Si", 0.1669, 0.1671, 0.5597], ["Si", 0.3344, 0.501, 0.561], ["Si", 0.4992, 0.8331, 0.5603], ["Si", 0.5003, 0.3343, 0.5609], ["Si", 0.6675, 0.6669, 0.5609], ["Si", 0.8331, 0.9996, 0.5597], ["Si", 0.6665, 0.1676, 0.5605], ["Si", 0.8339, 0.5016, 0.5614], ["Si", 0.9995, 0.8329, 0.5601], ["Si", 0.0001, 0.3346, 0.5597], ["C", 0.1667, 0.5, 0.5463], ["C", 0.3333, 0.8333, 0.5463], ["C", 0.1667, 1.0, 0.5463], ["C", 0.3333, 0.3333, 0.5463], ["C", 0.5, 0.6667, 0.5463], ["C", 0.5, 0.1667, 0.5463], ["C", 0.6667, 0.5, 0.5463], ["C", 0.8333, 0.8333, 0.5463], ["C", 0.6667, 1.0, 0.5463], ["C", 0.8333, 0.3333, 0.5463], ["C", 0.0, 0.6667, 0.5463], ["C", 0.0, 0.1667, 0.5463], ["Si", 0.1667, 0.5, 0.5037], ["Si", 0.3333, 0.8333, 0.5037], ["Si", 0.1667, 1.0, 0.5037], ["Si", 0.3333, 0.3333, 0.5037], ["Si", 0.5, 0.6667, 0.5037], ["Si", 0.5, 0.1667, 0.5037], ["Si", 0.6667, 0.5, 0.5037], ["Si", 0.8333, 0.8333, 0.5037], ["Si", 0.6667, 1.0, 0.5037], ["Si", 0.8333, 0.3333, 0.5037], ["Si", 0.0, 0.6667, 0.5037], ["Si", 0.0, 0.1667, 0.5037], ["C", 0.1667, 0.6667, 0.4895], ["C", 0.3333, 0.0, 0.4895], ["C", 0.1667, 0.1667, 0.4895], ["C", 0.3333, 0.5, 0.4895], ["C", 0.5, 0.8333, 0.4895], ["C", 0.5, 0.3333, 0.4895], ["C", 0.6667, 0.6667, 0.4895], ["C", 0.8333, 0.0, 0.4895], ["C", 0.6667, 0.1667, 0.4895], ["C", 0.8333, 0.5, 0.4895], ["C", 0.0, 0.8333, 0.4895], ["C", 0.0, 0.3333, 0.4895], ["Si", 0.1667, 0.6667, 0.447], ["Si", 0.3333, 0.0, 0.447], ["Si", 0.1667, 0.1667, 0.447], ["Si", 0.3333, 0.5, 0.447], ["Si", 0.5, 0.8333, 0.447], ["Si", 0.5, 0.3333, 0.447], ["Si", 0.6667, 0.6667, 0.447], ["Si", 0.8333, 0.0, 0.447], ["Si", 0.6667, 0.1667, 0.447], ["Si", 0.8333, 0.5, 0.447], ["Si", 0.0, 0.8333, 0.447], ["Si", 0.0, 0.3333, 0.447], ["C", 1.0, 0.5, 0.433], ["C", 0.1667, 0.8333, 0.433], ["C", 0.0, 0.0, 0.433], ["C", 0.1667, 0.3333, 0.433], ["C", 0.3333, 0.6667, 0.433], ["C", 0.3333, 0.1667, 0.433], ["C", 0.5, 0.5, 0.433], ["C", 0.6667, 0.8333, 0.433], ["C", 0.5, 1.0, 0.433], ["C", 0.6667, 0.3333, 0.433], ["C", 0.8333, 0.6667, 0.433], ["C", 0.8333, 0.1667, 0.433], ["Si", 1.0, 0.5, 0.3903], ["Si", 0.1667, 0.8333, 0.3903], ["Si", 0.0, 0.0, 0.3903], ["Si", 0.1667, 0.3333, 0.3903], ["Si", 0.3333, 0.6667, 0.3903], ["Si", 0.3333, 0.1667, 0.3903], ["Si", 0.5, 0.5, 0.3903], ["Si", 0.6667, 0.8333, 0.3903], ["Si", 0.5, 1.0, 0.3903], ["Si", 0.6667, 0.3333, 0.3903], ["Si", 0.8333, 0.6667, 0.3903], ["Si", 0.8333, 0.1667, 0.3903], ["C", 0.1667, 0.6667, 0.3761], ["C", 0.3333, 0.0, 0.3761], ["C", 0.1667, 0.1667, 0.3761], ["C", 0.3333, 0.5, 0.3761], ["C", 0.5, 0.8333, 0.3761], ["C", 0.5, 0.3333, 0.3761], ["C", 0.6667, 0.6667, 0.3761], ["C", 0.8333, 0.0, 0.3761], ["C", 0.6667, 0.1667, 0.3761], ["C", 0.8333, 0.5, 0.3761], ["C", 0.0, 0.8333, 0.3761], ["C", 0.0, 0.3333, 0.3761], ["H", 0.1667, 0.6667, 0.352], ["H", 0.3333, 0.0, 0.352], ["H", 0.1667, 0.1667, 0.352], ["H", 0.3333, 0.5, 0.352], ["H", 0.5, 0.8333, 0.352], ["H", 0.5, 0.3333, 0.352], ["H", 0.6667, 0.6667, 0.352], ["H", 0.8333, 0.0, 0.352], ["H", 0.6667, 0.1667, 0.352], ["H", 0.8333, 0.5, 0.352], ["H", 0.0, 0.8333, 0.352], ["H", 0.0, 0.3333, 0.352], ["Si", 0.0008, 0.5013, 0.0004], ["Si", 0.1684, 0.8352, 0.0022], ["Si", 0.0041, 0.0045, 0.0001], ["Si", 0.1676, 0.3367, 0.9989], ["Si", 0.3348, 0.6665, 0.9982], ["Si", 0.3346, 0.1711, 0.9999], ["Si", 0.5021, 0.5019, 0.9982], ["Si", 0.6674, 0.8332, 0.0021], ["Si", 0.4989, 0.0011, 0.9999], ["Si", 0.6691, 0.3349, 0.9993], ["Si", 0.8351, 0.6687, 0.0027], ["Si", 0.8307, 0.1656, 0.9994], ["C", 0.1687, 0.667, 0.0143], ["C", 0.3349, 0.004, 0.0145], ["C", 0.1681, 0.1709, 0.0144], ["C", 0.3351, 0.5006, 0.0131], ["C", 0.5001, 0.8342, 0.0137], ["C", 0.5021, 0.3364, 0.0134], ["C", 0.6655, 0.666, 0.0152], ["C", 0.8348, 0.0008, 0.0137], ["C", 0.666, 0.1669, 0.0139], ["C", 0.8349, 0.5009, 0.0144], ["C", 0.0018, 0.837, 0.0147], ["C", 0.9998, 0.3334, 0.0135], ["Si", 0.1672, 0.6663, 0.0567], ["Si", 0.334, 0.0012, 0.0569], ["Si", 0.1671, 0.1678, 0.0568], ["Si", 0.3337, 0.4999, 0.0561], ["Si", 0.4996, 0.8333, 0.0566], ["Si", 0.5002, 0.3341, 0.0563], ["Si", 0.6656, 0.6659, 0.0573], ["Si", 0.8339, 0.0004, 0.0567], ["Si", 0.6664, 0.1667, 0.0565], ["Si", 0.8335, 0.4997, 0.0569], ["Si", 0.0004, 0.8344, 0.0572], ["Si", 0.0002, 0.3333, 0.0564], ["C", 0.1667, 0.5, 0.0708], ["C", 0.3333, 0.8333, 0.0708], ["C", 0.1667, 1.0, 0.0708], ["C", 0.3333, 0.3333, 0.0708], ["C", 0.5, 0.6667, 0.0708], ["C", 0.5, 0.1667, 0.0708], ["C", 0.6667, 0.5, 0.0708], ["C", 0.8333, 0.8333, 0.0708], ["C", 0.6667, 1.0, 0.0708], ["C", 0.8333, 0.3333, 0.0708], ["C", 0.0, 0.6667, 0.0708], ["C", 0.0, 0.1667, 0.0708], ["Si", 0.1667, 0.5, 0.1134], ["Si", 0.3333, 0.8333, 0.1134], ["Si", 0.1667, 1.0, 0.1134], ["Si", 0.3333, 0.3333, 0.1134], ["Si", 0.5, 0.6667, 0.1134], ["Si", 0.5, 0.1667, 0.1134], ["Si", 0.6667, 0.5, 0.1134], ["Si", 0.8333, 0.8333, 0.1134], ["Si", 0.6667, 1.0, 0.1134], ["Si", 0.8333, 0.3333, 0.1134], ["Si", 0.0, 0.6667, 0.1134], ["Si", 0.0, 0.1667, 0.1134], ["C", 0.1667, 0.6667, 0.1276], ["C", 0.3333, 0.0, 0.1276], ["C", 0.1667, 0.1667, 0.1276], ["C", 0.3333, 0.5, 0.1276], ["C", 0.5, 0.8333, 0.1276], ["C", 0.5, 0.3333, 0.1276], ["C", 0.6667, 0.6667, 0.1276], ["C", 0.8333, 0.0, 0.1276], ["C", 0.6667, 0.1667, 0.1276], ["C", 0.8333, 0.5, 0.1276], ["C", 0.0, 0.8333, 0.1276], ["C", 0.0, 0.3333, 0.1276], ["Si", 0.1667, 0.6667, 0.1701], ["Si", 0.3333, 0.0, 0.1701], ["Si", 0.1667, 0.1667, 0.1701], ["Si", 0.3333, 0.5, 0.1701], ["Si", 0.5, 0.8333, 0.1701], ["Si", 0.5, 0.3333, 0.1701], ["Si", 0.6667, 0.6667, 0.1701], ["Si", 0.8333, 0.0, 0.1701], ["Si", 0.6667, 0.1667, 0.1701], ["Si", 0.8333, 0.5, 0.1701], ["Si", 0.0, 0.8333, 0.1701], ["Si", 0.0, 0.3333, 0.1701], ["C", 1.0, 0.5, 0.1841], ["C", 0.1667, 0.8333, 0.1841], ["C", 0.0, 0.0, 0.1841], ["C", 0.1667, 0.3333, 0.1841], ["C", 0.3333, 0.6667, 0.1841], ["C", 0.3333, 0.1667, 0.1841], ["C", 0.5, 0.5, 0.1841], ["C", 0.6667, 0.8333, 0.1841], ["C", 0.5, 1.0, 0.1841], ["C", 0.6667, 0.3333, 0.1841], ["C", 0.8333, 0.6667, 0.1841], ["C", 0.8333, 0.1667, 0.1841], ["Si", 1.0, 0.5, 0.2268], ["Si", 0.1667, 0.8333, 0.2268], ["Si", 0.0, 0.0, 0.2268], ["Si", 0.1667, 0.3333, 0.2268], ["Si", 0.3333, 0.6667, 0.2268], ["Si", 0.3333, 0.1667, 0.2268], ["Si", 0.5, 0.5, 0.2268], ["Si", 0.6667, 0.8333, 0.2268], ["Si", 0.5, 1.0, 0.2268], ["Si", 0.6667, 0.3333, 0.2268], ["Si", 0.8333, 0.6667, 0.2268], ["Si", 0.8333, 0.1667, 0.2268], ["C", 0.1667, 0.6667, 0.241], ["C", 0.3333, 0.0, 0.241], ["C", 0.1667, 0.1667, 0.241], ["C", 0.3333, 0.5, 0.241], ["C", 0.5, 0.8333, 0.241], ["C", 0.5, 0.3333, 0.241], ["C", 0.6667, 0.6667, 0.241], ["C", 0.8333, 0.0, 0.241], ["C", 0.6667, 0.1667, 0.241], ["C", 0.8333, 0.5, 0.241], ["C", 0.0, 0.8333, 0.241], ["C", 0.0, 0.3333, 0.241], ["H", 0.1667, 0.6667, 0.2651], ["H", 0.3333, 0.0, 0.2651], ["H", 0.1667, 0.1667, 0.2651], ["H", 0.3333, 0.5, 0.2651], ["H", 0.5, 0.8333, 0.2651], ["H", 0.5, 0.3333, 0.2651], ["H", 0.6667, 0.6667, 0.2651], ["H", 0.8333, 0.0, 0.2651], ["H", 0.6667, 0.1667, 0.2651], ["H", 0.8333, 0.5, 0.2651], ["H", 0.0, 0.8333, 0.2651], ["H", 0.0, 0.3333, 0.2651], ["O", 0.9798, 0.9835, 0.8729], ["O", 0.4914, 0.1723, 0.704], ["O", 0.1465, 0.8975, 0.8207], ["Si", 0.4733, 0.7761, 0.7352], ["Sc", 0.9329, 0.7883, 0.8889], ["Si", 0.2756, 0.8299, 0.8838], ["N", 0.3608, 0.7756, 0.8063], ["N", 0.0673, 0.0926, 0.8029], ["Sc", 0.008, 0.2895, 0.8178], ["N", 0.8602, 0.7052, 0.66], ["N", 0.0866, 0.6225, 0.7775], ["O", 0.3353, 0.3405, 0.7066], ["Sc", 0.8206, 0.4387, 0.6892], ["Sc", 0.6393, 0.2469, 0.7973], ["N", 0.755, 0.6934, 0.8572], ["N", 0.3333, 0.6602, 0.9595], ["O", 0.5775, 0.8513, 0.7644], ["Si", 0.7066, 0.579, 0.745], ["Si", 0.741, 0.4219, 0.8662], ["N", 0.3243, 0.1765, 0.9607], ["O", 0.4664, 0.5836, 0.8879], ["O", 0.1764, 0.1656, 0.9117], ["O", 0.1107, 0.5097, 0.9083], ["N", 0.5231, 0.5223, 0.9578], ["Sc", 0.3255, 0.8331, 0.6793], ["O", 0.7928, 0.9345, 0.7017], ["O", 0.6305, 0.4487, 0.89], ["Sc", 0.9727, 0.3159, 0.9373], ["Sc", 0.3529, 0.9667, 0.8176], ["Sc", 0.1724, 0.1863, 0.6833], ["O", 0.6689, 0.3521, 0.655], ["O", 0.014, 0.9987, 0.6521], ["N", 0.9525, 0.4677, 0.7332], ["Si", 0.6886, 0.6794, 0.9499], ["N", 0.166, 0.3276, 0.9584], ["O", 0.8257, 0.1604, 0.9629], ["Sc", 0.6807, 0.5983, 0.812], ["Si", 0.1265, 0.6175, 0.7387], ["Sc", 0.5675, 0.9035, 0.9331], ["N", 0.9833, 0.4615, 0.6586], ["O", 0.6718, 0.3372, 0.9629], ["O", 0.0266, 0.0265, 0.9628], ["Si", 0.1636, 0.8997, 0.7331], ["Si", 0.9058, 0.9196, 0.7235], ["Sc", 0.4091, 0.6169, 0.8393], ["N", 0.9544, 0.2062, 0.8977], ["N", 0.6504, 0.0124, 0.8939], ["N", 0.3199, 0.1859, 0.6557], ["O", 0.8255, 0.6775, 0.9661], ["O", 0.3688, 0.8166, 0.9121], ["N", 0.4908, 0.9206, 0.7144], ["O", 0.9721, 0.0647, 0.7444], ["O", 0.2281, 0.4905, 0.8085], ["Si", 0.2408, 0.6253, 0.7883], ["Si", 0.0176, 0.8595, 0.6689], ["O", 0.809, 0.7517, 0.7343], ["O", 0.4645, 0.4746, 0.8257], ["Sc", 0.3071, 0.2715, 0.8172], ["N", 0.164, 0.7582, 0.7162], ["N", 0.7363, 0.7205, 0.9145], ["O", 0.0697, 0.8904, 0.7628], ["O", 0.5104, 0.674, 0.714], ["Si", 0.0598, 0.5346, 0.8747], ["Si", 0.5532, 0.0983, 0.8852], ["O", 0.0355, 0.2899, 0.7702], ["Sc", 0.49, 0.3276, 0.6813], ["Si", 0.9925, 0.3128, 0.6686], ["Si", 0.0929, 0.1754, 0.7695], ["Sc", 0.6634, 0.6948, 0.6826], ["O", 0.9102, 0.5488, 0.8788], ["O", 0.2108, 0.6812, 0.8629], ["O", 0.5279, 0.5226, 0.6555], ["O", 0.1694, 0.8347, 0.9657], ["O", 0.5615, 0.5554, 0.7625], ["O", 0.8705, 0.8091, 0.8041], ["Si", 0.6356, 0.6147, 0.8855], ["Si", 0.5435, 0.8673, 0.8], ["O", 0.7079, 0.4321, 0.8313], ["Si", 0.9109, 0.491, 0.7717], ["O", 0.5019, 0.993, 0.6538], ["O", 0.1586, 0.8497, 0.6542], ["O", 0.6583, 0.8418, 0.6531], ["Sc", 0.343, 0.5192, 0.9325], ["N", 0.2971, 0.6286, 0.7491], ["N", 0.6044, 0.7841, 0.823], ["O", 0.626, 0.1667, 0.7539], ["O", 0.4885, 0.9928, 0.9628], ["O", 0.3273, 0.6842, 0.655], ["O", 0.3282, 0.0105, 0.7462], ["O", 0.4029, 0.9679, 0.8632], ["O", 0.4302, 0.1817, 0.8116], ["Sc", 0.3112, 0.9967, 0.9356], ["O", 0.0295, 0.2698, 0.7012], ["O", 0.1378, 0.3188, 0.6517], ["N", 0.0646, 0.9426, 0.7051], ["O", 0.1749, 0.2564, 0.8548], ["O", 0.6701, 0.8192, 0.9641], ["Sc", 0.3723, 0.4651, 0.7411], ["O", 0.8563, 0.1646, 0.6513], ["Si", 0.0722, 0.157, 0.8824], ["Sc", 0.6761, 0.0207, 0.6809], ["Sc", 0.5337, 0.3249, 0.9334], ["Si", 0.1682, 0.1716, 0.9483], ["O", 0.8436, 0.1144, 0.8424], ["Sc", 0.1608, 0.677, 0.9394], ["Si", 0.0412, 0.9193, 0.7981], ["O", 0.0033, 0.5008, 0.9632], ["O", 0.013, 0.4132, 0.8503], ["O", 0.5799, 0.0343, 0.8078], ["O", 0.6745, 0.5049, 0.7107], ["O", 0.269, 0.2768, 0.7672], ["O", 0.8613, 0.3447, 0.7925], ["Sc", 0.8816, 0.246, 0.7361], ["Sc", 0.8134, 0.9012, 0.8378], ["N", 0.1444, 0.8335, 0.9038], ["Si", 0.492, 0.074, 0.7305], ["Si", 0.8035, 0.1507, 0.8762], ["N", 0.7716, 0.521, 0.773], ["N", 0.4689, 0.1439, 0.9101], ["O", 0.7721, 0.2286, 0.6983], ["N", 0.7105, 0.2492, 0.8715]]}, "structure_after_r2scan": {"lattice_angstrom": [[9.228, 5.328, 0.0], [-9.228, 5.328, 0.0], [0.0, 0.0, 44.408]], "sites_fractional": [["Si", 0.9956, 0.4934, 0.6198], ["Si", 0.1657, 0.8348, 0.6154], ["Si", 0.0009, 0.0008, 0.6146], ["Si", 0.1647, 0.3312, 0.6148], ["Si", 0.3316, 0.668, 0.6183], ["Si", 0.3307, 0.1696, 0.6184], ["Si", 0.5035, 0.502, 0.6185], ["Si", 0.6625, 0.832, 0.6162], ["Si", 0.4995, 0.9986, 0.6168], ["Si", 0.6664, 0.3361, 0.6183], ["Si", 0.836, 0.6709, 0.6198], ["Si", 0.8356, 0.1648, 0.6142], ["C", 0.1626, 0.6642, 0.6043], ["C", 0.3336, 0.0014, 0.6035], ["C", 0.1653, 0.1667, 0.6015], ["C", 0.3342, 0.5008, 0.6045], ["C", 0.4973, 0.8321, 0.6022], ["C", 0.5003, 0.3344, 0.6034], ["C", 0.6686, 0.6678, 0.6037], ["C", 0.8318, 0.997, 0.602], ["C", 0.6673, 0.1678, 0.6038], ["C", 0.8342, 0.5024, 0.6048], ["C", 0.9996, 0.8332, 0.6022], ["C", 0.9997, 0.3338, 0.6016], ["Si", 0.1654, 0.6657, 0.5611], ["Si", 0.3336, 0.0005, 0.5607], ["Si", 0.1667, 0.1667, 0.5598], ["Si", 0.3341, 0.5005, 0.561], ["Si", 0.4991, 0.8327, 0.5603], ["Si", 0.5001, 0.3337, 0.561], ["Si", 0.6673, 0.6664, 0.5609], ["Si", 0.833, 0.9991, 0.5598], ["Si", 0.6664, 0.1671, 0.5607], ["Si", 0.8337, 0.501, 0.5615], ["Si", 0.9994, 0.8325, 0.56], ["Si", 0.9998, 0.334, 0.5598], ["C", 0.1667, 0.5, 0.5463], ["C", 0.3333, 0.8333, 0.5463], ["C", 0.1667, 1.0, 0.5463], ["C", 0.3333, 0.3333, 0.5463], ["C", 0.5, 0.6667, 0.5463], ["C", 0.5, 0.1667, 0.5463], ["C", 0.6667, 0.5, 0.5463], ["C", 0.8333, 0.8333, 0.5463], ["C", 0.6667, 1.0, 0.5463], ["C", 0.8333, 0.3333, 0.5463], ["C", 0.0, 0.6667, 0.5463], ["C", 0.0, 0.1667, 0.5463], ["Si", 0.1667, 0.5, 0.5037], ["Si", 0.3333, 0.8333, 0.5037], ["Si", 0.1667, 1.0, 0.5037], ["Si", 0.3333, 0.3333, 0.5037], ["Si", 0.5, 0.6667, 0.5037], ["Si", 0.5, 0.1667, 0.5037], ["Si", 0.6667, 0.5, 0.5037], ["Si", 0.8333, 0.8333, 0.5037], ["Si", 0.6667, 1.0, 0.5037], ["Si", 0.8333, 0.3333, 0.5037], ["Si", 0.0, 0.6667, 0.5037], ["Si", 0.0, 0.1667, 0.5037], ["C", 0.1667, 0.6667, 0.4895], ["C", 0.3333, 0.0, 0.4895], ["C", 0.1667, 0.1667, 0.4895], ["C", 0.3333, 0.5, 0.4895], ["C", 0.5, 0.8333, 0.4895], ["C", 0.5, 0.3333, 0.4895], ["C", 0.6667, 0.6667, 0.4895], ["C", 0.8333, 0.0, 0.4895], ["C", 0.6667, 0.1667, 0.4895], ["C", 0.8333, 0.5, 0.4895], ["C", 0.0, 0.8333, 0.4895], ["C", 0.0, 0.3333, 0.4895], ["Si", 0.1667, 0.6667, 0.447], ["Si", 0.3333, 0.0, 0.447], ["Si", 0.1667, 0.1667, 0.447], ["Si", 0.3333, 0.5, 0.447], ["Si", 0.5, 0.8333, 0.447], ["Si", 0.5, 0.3333, 0.447], ["Si", 0.6667, 0.6667, 0.447], ["Si", 0.8333, 0.0, 0.447], ["Si", 0.6667, 0.1667, 0.447], ["Si", 0.8333, 0.5, 0.447], ["Si", 0.0, 0.8333, 0.447], ["Si", 0.0, 0.3333, 0.447], ["C", 1.0, 0.5, 0.433], ["C", 0.1667, 0.8333, 0.433], ["C", 0.0, 0.0, 0.433], ["C", 0.1667, 0.3333, 0.433], ["C", 0.3333, 0.6667, 0.433], ["C", 0.3333, 0.1667, 0.433], ["C", 0.5, 0.5, 0.433], ["C", 0.6667, 0.8333, 0.433], ["C", 0.5, 1.0, 0.433], ["C", 0.6667, 0.3333, 0.433], ["C", 0.8333, 0.6667, 0.433], ["C", 0.8333, 0.1667, 0.433], ["Si", 1.0, 0.5, 0.3903], ["Si", 0.1667, 0.8333, 0.3903], ["Si", 0.0, 0.0, 0.3903], ["Si", 0.1667, 0.3333, 0.3903], ["Si", 0.3333, 0.6667, 0.3903], ["Si", 0.3333, 0.1667, 0.3903], ["Si", 0.5, 0.5, 0.3903], ["Si", 0.6667, 0.8333, 0.3903], ["Si", 0.5, 1.0, 0.3903], ["Si", 0.6667, 0.3333, 0.3903], ["Si", 0.8333, 0.6667, 0.3903], ["Si", 0.8333, 0.1667, 0.3903], ["C", 0.1667, 0.6667, 0.3761], ["C", 0.3333, 0.0, 0.3761], ["C", 0.1667, 0.1667, 0.3761], ["C", 0.3333, 0.5, 0.3761], ["C", 0.5, 0.8333, 0.3761], ["C", 0.5, 0.3333, 0.3761], ["C", 0.6667, 0.6667, 0.3761], ["C", 0.8333, 0.0, 0.3761], ["C", 0.6667, 0.1667, 0.3761], ["C", 0.8333, 0.5, 0.3761], ["C", 0.0, 0.8333, 0.3761], ["C", 0.0, 0.3333, 0.3761], ["H", 0.1667, 0.6667, 0.352], ["H", 0.3333, 0.0, 0.352], ["H", 0.1667, 0.1667, 0.352], ["H", 0.3333, 0.5, 0.352], ["H", 0.5, 0.8333, 0.352], ["H", 0.5, 0.3333, 0.352], ["H", 0.6667, 0.6667, 0.352], ["H", 0.8333, 0.0, 0.352], ["H", 0.6667, 0.1667, 0.352], ["H", 0.8333, 0.5, 0.352], ["H", 0.0, 0.8333, 0.352], ["H", 0.0, 0.3333, 0.352], ["Si", 0.9993, 0.4994, 0.0003], ["Si", 0.167, 0.8329, 0.002], ["Si", 0.0032, 0.0027, 0.0001], ["Si", 0.1661, 0.3346, 0.999], ["Si", 0.3344, 0.6652, 0.998], ["Si", 0.3336, 0.1692, 0.9999], ["Si", 0.5015, 0.5001, 0.9984], ["Si", 0.6674, 0.8322, 0.002], ["Si", 0.4984, 0.9997, 0.9998], ["Si", 0.6683, 0.3332, 0.9993], ["Si", 0.8345, 0.6677, 0.0023], ["Si", 0.8299, 0.1642, 0.9995], ["C", 0.1679, 0.6654, 0.0142], ["C", 0.3338, 0.0021, 0.0143], ["C", 0.1673, 0.1692, 0.0145], ["C", 0.3343, 0.4992, 0.013], ["C", 0.5001, 0.8331, 0.0136], ["C", 0.5015, 0.3345, 0.0134], ["C", 0.6655, 0.6652, 0.0152], ["C", 0.8344, 0.9996, 0.0137], ["C", 0.6654, 0.1657, 0.0139], ["C", 0.834, 0.5, 0.0142], ["C", 0.001, 0.8354, 0.0146], ["C", 0.9989, 0.3321, 0.0136], ["Si", 0.1671, 0.6659, 0.0566], ["Si", 0.3339, 0.0009, 0.0567], ["Si", 0.1669, 0.1675, 0.0567], ["Si", 0.3335, 0.4996, 0.056], ["Si", 0.4995, 0.833, 0.0564], ["Si", 0.5001, 0.3337, 0.0562], ["Si", 0.6655, 0.6656, 0.0572], ["Si", 0.8338, 0.0001, 0.0566], ["Si", 0.6662, 0.1664, 0.0564], ["Si", 0.8334, 0.4995, 0.0567], ["Si", 0.0002, 0.8341, 0.057], ["Si", 0.9999, 0.333, 0.0564], ["C", 0.1667, 0.5, 0.0708], ["C", 0.3333, 0.8333, 0.0708], ["C", 0.1667, 1.0, 0.0708], ["C", 0.3333, 0.3333, 0.0708], ["C", 0.5, 0.6667, 0.0708], ["C", 0.5, 0.1667, 0.0708], ["C", 0.6667, 0.5, 0.0708], ["C", 0.8333, 0.8333, 0.0708], ["C", 0.6667, 1.0, 0.0708], ["C", 0.8333, 0.3333, 0.0708], ["C", 0.0, 0.6667, 0.0708], ["C", 0.0, 0.1667, 0.0708], ["Si", 0.1667, 0.5, 0.1134], ["Si", 0.3333, 0.8333, 0.1134], ["Si", 0.1667, 1.0, 0.1134], ["Si", 0.3333, 0.3333, 0.1134], ["Si", 0.5, 0.6667, 0.1134], ["Si", 0.5, 0.1667, 0.1134], ["Si", 0.6667, 0.5, 0.1134], ["Si", 0.8333, 0.8333, 0.1134], ["Si", 0.6667, 1.0, 0.1134], ["Si", 0.8333, 0.3333, 0.1134], ["Si", 0.0, 0.6667, 0.1134], ["Si", 0.0, 0.1667, 0.1134], ["C", 0.1667, 0.6667, 0.1276], ["C", 0.3333, 0.0, 0.1276], ["C", 0.1667, 0.1667, 0.1276], ["C", 0.3333, 0.5, 0.1276], ["C", 0.5, 0.8333, 0.1276], ["C", 0.5, 0.3333, 0.1276], ["C", 0.6667, 0.6667, 0.1276], ["C", 0.8333, 0.0, 0.1276], ["C", 0.6667, 0.1667, 0.1276], ["C", 0.8333, 0.5, 0.1276], ["C", 0.0, 0.8333, 0.1276], ["C", 0.0, 0.3333, 0.1276], ["Si", 0.1667, 0.6667, 0.1701], ["Si", 0.3333, 0.0, 0.1701], ["Si", 0.1667, 0.1667, 0.1701], ["Si", 0.3333, 0.5, 0.1701], ["Si", 0.5, 0.8333, 0.1701], ["Si", 0.5, 0.3333, 0.1701], ["Si", 0.6667, 0.6667, 0.1701], ["Si", 0.8333, 0.0, 0.1701], ["Si", 0.6667, 0.1667, 0.1701], ["Si", 0.8333, 0.5, 0.1701], ["Si", 0.0, 0.8333, 0.1701], ["Si", 0.0, 0.3333, 0.1701], ["C", 1.0, 0.5, 0.1841], ["C", 0.1667, 0.8333, 0.1841], ["C", 0.0, 0.0, 0.1841], ["C", 0.1667, 0.3333, 0.1841], ["C", 0.3333, 0.6667, 0.1841], ["C", 0.3333, 0.1667, 0.1841], ["C", 0.5, 0.5, 0.1841], ["C", 0.6667, 0.8333, 0.1841], ["C", 0.5, 1.0, 0.1841], ["C", 0.6667, 0.3333, 0.1841], ["C", 0.8333, 0.6667, 0.1841], ["C", 0.8333, 0.1667, 0.1841], ["Si", 1.0, 0.5, 0.2268], ["Si", 0.1667, 0.8333, 0.2268], ["Si", 0.0, 0.0, 0.2268], ["Si", 0.1667, 0.3333, 0.2268], ["Si", 0.3333, 0.6667, 0.2268], ["Si", 0.3333, 0.1667, 0.2268], ["Si", 0.5, 0.5, 0.2268], ["Si", 0.6667, 0.8333, 0.2268], ["Si", 0.5, 1.0, 0.2268], ["Si", 0.6667, 0.3333, 0.2268], ["Si", 0.8333, 0.6667, 0.2268], ["Si", 0.8333, 0.1667, 0.2268], ["C", 0.1667, 0.6667, 0.241], ["C", 0.3333, 0.0, 0.241], ["C", 0.1667, 0.1667, 0.241], ["C", 0.3333, 0.5, 0.241], ["C", 0.5, 0.8333, 0.241], ["C", 0.5, 0.3333, 0.241], ["C", 0.6667, 0.6667, 0.241], ["C", 0.8333, 0.0, 0.241], ["C", 0.6667, 0.1667, 0.241], ["C", 0.8333, 0.5, 0.241], ["C", 0.0, 0.8333, 0.241], ["C", 0.0, 0.3333, 0.241], ["H", 0.1667, 0.6667, 0.2651], ["H", 0.3333, 0.0, 0.2651], ["H", 0.1667, 0.1667, 0.2651], ["H", 0.3333, 0.5, 0.2651], ["H", 0.5, 0.8333, 0.2651], ["H", 0.5, 0.3333, 0.2651], ["H", 0.6667, 0.6667, 0.2651], ["H", 0.8333, 0.0, 0.2651], ["H", 0.6667, 0.1667, 0.2651], ["H", 0.8333, 0.5, 0.2651], ["H", 0.0, 0.8333, 0.2651], ["H", 0.0, 0.3333, 0.2651], ["O", 0.9757, 0.9757, 0.8732], ["O", 0.4892, 0.1606, 0.7033], ["O", 0.1453, 0.8849, 0.8204], ["Si", 0.4687, 0.7648, 0.735], ["Sc", 0.9254, 0.7806, 0.8893], ["Si", 0.2682, 0.8262, 0.8839], ["N", 0.3593, 0.7641, 0.8064], ["N", 0.0586, 0.0749, 0.8031], ["Sc", 0.0037, 0.2831, 0.8186], ["N", 0.8569, 0.6991, 0.6595], ["N", 0.0826, 0.6135, 0.7779], ["O", 0.3315, 0.3291, 0.7069], ["Sc", 0.8181, 0.4307, 0.6893], ["Sc", 0.6345, 0.2355, 0.7973], ["N", 0.7503, 0.6854, 0.8572], ["N", 0.3338, 0.6591, 0.9591], ["O", 0.5737, 0.8389, 0.7641], ["Si", 0.7002, 0.567, 0.7448], ["Si", 0.7356, 0.4127, 0.8665], ["N", 0.3229, 0.1751, 0.9605], ["O", 0.4591, 0.5724, 0.8872], ["O", 0.1738, 0.1631, 0.9116], ["O", 0.106, 0.504, 0.9082], ["N", 0.5208, 0.5183, 0.958], ["Sc", 0.3226, 0.828, 0.6789], ["O", 0.7895, 0.9228, 0.7013], ["O", 0.6251, 0.4411, 0.8899], ["Sc", 0.9701, 0.3117, 0.9371], ["Sc", 0.3515, 0.9551, 0.8177], ["Sc", 0.1678, 0.1789, 0.6833], ["O", 0.6658, 0.3466, 0.655], ["O", 0.012, 0.9933, 0.6522], ["N", 0.9484, 0.4587, 0.7334], ["Si", 0.6852, 0.6755, 0.9498], ["N", 0.1641, 0.3251, 0.9585], ["O", 0.825, 0.1595, 0.963], ["Sc", 0.6777, 0.5875, 0.812], ["Si", 0.1226, 0.6087, 0.7391], ["Sc", 0.5586, 0.8936, 0.9335], ["N", 0.9796, 0.4548, 0.6584], ["O", 0.6693, 0.3346, 0.9628], ["O", 0.026, 0.0243, 0.9628], ["Si", 0.16, 0.8888, 0.7329], ["Si", 0.9007, 0.9075, 0.7235], ["Sc", 0.4076, 0.6065, 0.8387], ["N", 0.9489, 0.1979, 0.8978], ["N", 0.6425, 0.003, 0.8945], ["N", 0.3162, 0.1809, 0.6556], ["O", 0.8237, 0.6763, 0.9657], ["O", 0.3607, 0.8138, 0.9124], ["N", 0.4884, 0.911, 0.7143], ["O", 0.9653, 0.0514, 0.7445], ["O", 0.2218, 0.4792, 0.8086], ["Si", 0.2362, 0.6152, 0.7886], ["Si", 0.0134, 0.8522, 0.6687], ["O", 0.8026, 0.7405, 0.7345], ["O", 0.4596, 0.4626, 0.8253], ["Sc", 0.3023, 0.259, 0.8171], ["N", 0.1596, 0.7473, 0.7158], ["N", 0.7268, 0.7134, 0.9143], ["O", 0.0662, 0.8775, 0.7626], ["O", 0.5043, 0.6626, 0.7136], ["Si", 0.0541, 0.5295, 0.8748], ["Si", 0.5471, 0.0904, 0.8856], ["O", 0.0258, 0.2736, 0.771], ["Sc", 0.4868, 0.3185, 0.6814], ["Si", 0.9905, 0.3075, 0.6688], ["Si", 0.0838, 0.16, 0.7701], ["Sc", 0.6584, 0.6868, 0.6823], ["O", 0.9032, 0.5407, 0.8794], ["O", 0.2017, 0.6785, 0.8629], ["O", 0.5253, 0.5158, 0.6553], ["O", 0.167, 0.83, 0.9655], ["O", 0.553, 0.5404, 0.7617], ["O", 0.8683, 0.7926, 0.8041], ["Si", 0.6292, 0.6062, 0.8852], ["Si", 0.5414, 0.8563, 0.7996], ["O", 0.7026, 0.4217, 0.8316], ["Si", 0.9065, 0.4823, 0.772], ["O", 0.5004, 0.9881, 0.6538], ["O", 0.1556, 0.8441, 0.654], ["O", 0.6552, 0.8356, 0.6529], ["Sc", 0.3414, 0.5145, 0.933], ["N", 0.2929, 0.6198, 0.7492], ["N", 0.6041, 0.7734, 0.8222], ["O", 0.6231, 0.1568, 0.7537], ["O", 0.4858, 0.9898, 0.9628], ["O", 0.3259, 0.6806, 0.6548], ["O", 0.3249, 0.0003, 0.7457], ["O", 0.3981, 0.963, 0.8635], ["O", 0.4261, 0.1699, 0.8112], ["Sc", 0.3063, 0.9929, 0.936], ["O", 0.0268, 0.2639, 0.7014], ["O", 0.1361, 0.3143, 0.6519], ["N", 0.0592, 0.9302, 0.705], ["O", 0.1658, 0.2464, 0.8541], ["O", 0.6682, 0.8159, 0.964], ["Sc", 0.3627, 0.4514, 0.7414], ["O", 0.8553, 0.1589, 0.6514], ["Si", 0.0666, 0.1497, 0.8824], ["Sc", 0.674, 0.0127, 0.6806], ["Sc", 0.5313, 0.3215, 0.9334], ["Si", 0.1666, 0.1698, 0.9483], ["O", 0.838, 0.1047, 0.843], ["Sc", 0.1571, 0.6724, 0.9392], ["Si", 0.0381, 0.9047, 0.7981], ["O", 0.002, 0.4969, 0.9632], ["O", 0.0084, 0.409, 0.8503], ["O", 0.5769, 0.0232, 0.8074], ["O", 0.6717, 0.4953, 0.7105], ["O", 0.2599, 0.2632, 0.7677], ["O", 0.8569, 0.3364, 0.7929], ["Sc", 0.8765, 0.2376, 0.7365], ["Sc", 0.8142, 0.8947, 0.8367], ["N", 0.1371, 0.8291, 0.904], ["Si", 0.4893, 0.0643, 0.7303], ["Si", 0.7965, 0.1402, 0.8768], ["N", 0.7653, 0.5093, 0.7727], ["N", 0.4628, 0.1387, 0.91], ["O", 0.7703, 0.2212, 0.6982], ["N", 0.7057, 0.2409, 0.8722]]}, "definitions": "The barrier for holes is the channel's valence edge less the insulator's, and that for electrons is the insulator's conduction edge less the channel's. By our own rule, the glass's valence edge passes over one filled level for every 20 anions, which in oxides usually puts it 0.2 to 0.7 eV under the highest, and with nitrogen can put it further. Its conduction edge passes over up to as many empty levels that are spread over fewer than ten atoms.", "run_times": ["r²SCAN and HSE06 on the channel's crystal (8 atoms): 8 s on 16 vCPUs (Intel Xeon).", "melt, quench and vibrations of the glass with PET-MAD, 6 runs (116 atoms): 2,148 to 4,333 s each on 4 vCPUs (AMD EPYC).", "r²SCAN relaxation of the glass in the DFT code, 6 runs (116 atoms): 137 to 401 s each on 16 vCPUs (AMD EPYC, Intel Xeon).", "levels of the glass in the DFT code, once with HSE06 and twice with dielectric-dependent PBE0, 6 runs (116 atoms): 233 to 393 s each on 16 vCPUs (AMD EPYC, Intel Xeon).", "melt and quench of the insulator on the channel with PET-MAD, 10 runs (289 atoms): 1,191 to 6,418 s each on 16 vCPUs (AMD EPYC, Intel Xeon).", "r²SCAN relaxation of the stack in the DFT code, 10 runs (385 atoms): 207 to 431 s each on 16 vCPUs (Intel Xeon)."]}